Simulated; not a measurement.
{"series": "Ions by the loss of F from MoOFₙ, in the gas", "what_changes": "the number of F ligands, n", "about": "These values are gathered from the members' own records, and the series may have further members that aren't given here. A pair of members is compared in the methods that have both. The methods disagree on it if two put it in opposite orders, each by more than any stated margin, and it's otherwise too close to tell if one is within that margin. Signs are counted likewise. A percentage is null where the mean size is within the margin. Agreement between methods doesn't show that they're right.", "quantities": [{"quantity": "the threshold at 0 K of dissociative attachment, with the electron on what is lost, in eV", "methods_and_checks": ["A threshold is the least energy that an electron has to bring for the parts at rest, with no barrier or resonance calculated, and a negative one means that the step gives out energy. Single points in PySCF, in a triple-zeta basis with diffuse functions (quadruple zeta for CCSD(T)), on ωB97X-D3(BJ) structures, with a shared spin–orbit shift and, unless the value is vertical, zero-point energy. A member may never have been made. Each ion has the lowest form that any start reached. Other isomers weren't searched for, and may lie lower. Thresholds of attachment aren't checked against measurements."], "members": [{"member": "e⁻ + MoOF → MoO + F⁻", "ωB97M-V": 2.68, "PBE0-D3(BJ)": 2.63, "r²SCAN-D4": 2.71, "B2GP-PLYP-D3(BJ)": 2.7, "CCSD(T)": 2.71}, {"member": "e⁻ + MoOF2 → MoOF + F⁻", "ωB97M-V": 2.25, "PBE0-D3(BJ)": 2.22, "r²SCAN-D4": 2.32, "B2GP-PLYP-D3(BJ)": 2.19, "CCSD(T)": 2.16}, {"member": "e⁻ + MoOF3 → MoOF2 + F⁻", "ωB97M-V": 1.27, "PBE0-D3(BJ)": 1.34, "r²SCAN-D4": 1.56, "B2GP-PLYP-D3(BJ)": 1.32, "CCSD(T)": 1.26}, {"member": "e⁻ + MoOF4 → MoOF3 + F⁻", "ωB97M-V": 0.92, "PBE0-D3(BJ)": 1.07, "r²SCAN-D4": 1.47, "B2GP-PLYP-D3(BJ)": 1.1, "CCSD(T)": 1.06}], "agreement": {"margin": 0.05, "all methods": {"on_each_member's_sign": {"agree": 4, "disagree": 0}, "on_each_pair's_order": {"agree": 6, "disagree": 0}}, "PBE0-D3(BJ) against ωB97M-V": {"on_each_member's_sign": {"agree": 4, "disagree": 0}, "on_each_pair's_order": {"agree": 6, "disagree": 0}, "mean_difference": 0.035, "mean_absolute_difference_as_percent_of_the_mean_size": 4.2, "mean_absolute_difference_in_changes_between_members_as_percent_of_their_mean_size": 11.2}, "r²SCAN-D4 against ωB97M-V": {"on_each_member's_sign": {"agree": 4, "disagree": 0}, "on_each_pair's_order": {"agree": 6, "disagree": 0}, "mean_difference": 0.235, "mean_absolute_difference_as_percent_of_the_mean_size": 13.2, "mean_absolute_difference_in_changes_between_members_as_percent_of_their_mean_size": 28.4}, "B2GP-PLYP-D3(BJ) against ωB97M-V": {"on_each_member's_sign": {"agree": 4, "disagree": 0}, "on_each_pair's_order": {"agree": 6, "disagree": 0}, "mean_difference": 0.0475, "mean_absolute_difference_as_percent_of_the_mean_size": 4.4, "mean_absolute_difference_in_changes_between_members_as_percent_of_their_mean_size": 12.0}, "CCSD(T) against ωB97M-V": {"on_each_member's_sign": {"agree": 4, "disagree": 0}, "on_each_pair's_order": {"agree": 6, "disagree": 0}, "mean_difference": 0.0175, "mean_absolute_difference_as_percent_of_the_mean_size": 3.8, "mean_absolute_difference_in_changes_between_members_as_percent_of_their_mean_size": 11.7}}}, {"quantity": "the threshold at 0 K of dissociative ionisation, in eV", "methods_and_checks": ["A threshold is the least energy that an electron has to bring for the parts at rest, with no barrier or resonance calculated, and a negative one means that the step gives out energy. Single points in PySCF, in a triple-zeta basis with diffuse functions (quadruple zeta for CCSD(T)), on ωB97X-D3(BJ) structures, with a shared spin–orbit shift and, unless the value is vertical, zero-point energy. A member may never have been made. Each ion has the lowest form that any start reached. Other isomers weren't searched for, and may lie lower. The check that follows covers only the members that are marked as within it. On 16 measured thresholds of dissociative ionisation (of halomethanes, three hydrides and three carbonyls), ωB97M-V is off by a mean of 0.25 eV (2.1%), which passes the limit of 3% that was set beforehand, as do its trends."], "members": [{"member": "e⁻ + MoOF → MoO⁺ + F + 2 e⁻", "note": "The methods disagree on the spin of MoO⁺: the doublet is lower in ωB97M-V, by up to 0.10 eV. The relaxed MoO⁺ is taken as the quartet in every method.", "ωB97M-V": 13.55, "PBE0-D3(BJ)": 13.48, "r²SCAN-D4": 13.67, "B2GP-PLYP-D3(BJ)": 13.44, "CCSD(T)": 13.47}, {"member": "e⁻ + MoOF2 → MoOF⁺ + F + 2 e⁻", "ωB97M-V": 13.97, "PBE0-D3(BJ)": 13.97, "r²SCAN-D4": 14.22, "B2GP-PLYP-D3(BJ)": 13.96, "CCSD(T)": 14.04}, {"member": "e⁻ + MoOF3 → MoOF2⁺ + F + 2 e⁻", "ωB97M-V": 14.22, "PBE0-D3(BJ)": 14.13, "r²SCAN-D4": 14.18, "B2GP-PLYP-D3(BJ)": 14.09, "CCSD(T)": 14.15}, {"member": "e⁻ + MoOF4 → MoOF3⁺ + F + 2 e⁻", "ωB97M-V": 13.49, "PBE0-D3(BJ)": 13.41, "r²SCAN-D4": 13.59, "B2GP-PLYP-D3(BJ)": 13.39, "CCSD(T)": 13.48}], "agreement": {"margin": 0.05, "all methods": {"on_each_member's_sign": {"agree": 4, "disagree": 0}, "on_each_pair's_order": {"agree": 4, "disagree": 0, "too_close_to_tell": 2}}, "PBE0-D3(BJ) against ωB97M-V": {"on_each_member's_sign": {"agree": 4, "disagree": 0}, "on_each_pair's_order": {"agree": 6, "disagree": 0}, "mean_difference": -0.06, "mean_absolute_difference_as_percent_of_the_mean_size": 0.4, "mean_absolute_difference_in_changes_between_members_as_percent_of_their_mean_size": 10.7}, "r²SCAN-D4 against ωB97M-V": {"on_each_member's_sign": {"agree": 4, "disagree": 0}, "on_each_pair's_order": {"agree": 5, "disagree": 0, "too_close_to_tell": 1}, "mean_difference": 0.107, "mean_absolute_difference_as_percent_of_the_mean_size": 0.9, "mean_absolute_difference_in_changes_between_members_as_percent_of_their_mean_size": 34.1}, "B2GP-PLYP-D3(BJ) against ωB97M-V": {"on_each_member's_sign": {"agree": 4, "disagree": 0}, "on_each_pair's_order": {"agree": 5, "disagree": 0, "too_close_to_tell": 1}, "mean_difference": -0.0875, "mean_absolute_difference_as_percent_of_the_mean_size": 0.6, "mean_absolute_difference_in_changes_between_members_as_percent_of_their_mean_size": 14.2}, "CCSD(T) against ωB97M-V": {"on_each_member's_sign": {"agree": 4, "disagree": 0}, "on_each_pair's_order": {"agree": 5, "disagree": 0, "too_close_to_tell": 1}, "mean_difference": -0.0225, "mean_absolute_difference_as_percent_of_the_mean_size": 0.4, "mean_absolute_difference_in_changes_between_members_as_percent_of_their_mean_size": 19.5}}}, {"quantity": "the threshold at 0 K of dissociative attachment, with the electron on what remains, in eV", "methods_and_checks": ["A threshold is the least energy that an electron has to bring for the parts at rest, with no barrier or resonance calculated, and a negative one means that the step gives out energy. Single points in PySCF, in a triple-zeta basis with diffuse functions (quadruple zeta for CCSD(T)), on ωB97X-D3(BJ) structures, with a shared spin–orbit shift and, unless the value is vertical, zero-point energy. A member may never have been made. Each ion has the lowest form that any start reached. Other isomers weren't searched for, and may lie lower. Thresholds of attachment aren't checked against measurements."], "members": [{"member": "e⁻ + MoOF → MoO⁻ + F", "note": "The methods disagree on the spin of MoO⁻: the sextet is lower in PBE0-D3(BJ) and r²SCAN-D4, by up to 0.23 eV. The relaxed MoO⁻ is taken as the quartet in every method.", "ωB97M-V": 4.83, "PBE0-D3(BJ)": 4.93, "r²SCAN-D4": 5.12, "B2GP-PLYP-D3(BJ)": 5.0, "CCSD(T)": 4.82}, {"member": "e⁻ + MoOF2 → MoOF⁻ + F", "ωB97M-V": 4.2, "PBE0-D3(BJ)": 4.31, "r²SCAN-D4": 4.52, "B2GP-PLYP-D3(BJ)": 4.26, "CCSD(T)": 4.14}, {"member": "e⁻ + MoOF3 → MoOF2⁻ + F", "ωB97M-V": 2.88, "PBE0-D3(BJ)": 3.02, "r²SCAN-D4": 3.33, "B2GP-PLYP-D3(BJ)": 3.01, "CCSD(T)": 2.87}, {"member": "e⁻ + MoOF4 → MoOF3⁻ + F", "note": "CCSD(T) is unsure, since its triples move it by 0.69 eV for this value.", "ωB97M-V": 1.87, "PBE0-D3(BJ)": 2.02, "r²SCAN-D4": 2.64, "B2GP-PLYP-D3(BJ)": 2.25, "CCSD(T)": 2.08}], "agreement": {"margin": 0.05, "all methods": {"on_each_member's_sign": {"agree": 4, "disagree": 0}, "on_each_pair's_order": {"agree": 6, "disagree": 0}}, "PBE0-D3(BJ) against ωB97M-V": {"on_each_member's_sign": {"agree": 4, "disagree": 0}, "on_each_pair's_order": {"agree": 6, "disagree": 0}, "mean_difference": 0.125, "mean_absolute_difference_as_percent_of_the_mean_size": 3.6, "mean_absolute_difference_in_changes_between_members_as_percent_of_their_mean_size": 1.8}, "r²SCAN-D4 against ωB97M-V": {"on_each_member's_sign": {"agree": 4, "disagree": 0}, "on_each_pair's_order": {"agree": 6, "disagree": 0}, "mean_difference": 0.457, "mean_absolute_difference_as_percent_of_the_mean_size": 13.3, "mean_absolute_difference_in_changes_between_members_as_percent_of_their_mean_size": 15.4}, "B2GP-PLYP-D3(BJ) against ωB97M-V": {"on_each_member's_sign": {"agree": 4, "disagree": 0}, "on_each_pair's_order": {"agree": 6, "disagree": 0}, "mean_difference": 0.185, "mean_absolute_difference_as_percent_of_the_mean_size": 5.4, "mean_absolute_difference_in_changes_between_members_as_percent_of_their_mean_size": 9.8}, "CCSD(T) against ωB97M-V": {"on_each_member's_sign": {"agree": 4, "disagree": 0}, "on_each_pair's_order": {"agree": 6, "disagree": 0}, "mean_difference": 0.0325, "mean_absolute_difference_as_percent_of_the_mean_size": 2.1, "mean_absolute_difference_in_changes_between_members_as_percent_of_their_mean_size": 7.9}}}]}